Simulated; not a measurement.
{"formula": "ThV2Si2C", "space_group": "P4/mmm", "property": "relaxed structure and formation energy", "method": {"name": "r²SCAN", "program": "our DFT code", "known_error": "On magnetic metals in our tests, it missed measured formation enthalpies by 0.08 eV per atom and volumes by 2% on average. Its competing phases and elements may have used any of our builds. Put on one zero, their energies agreed within 0.13 meV per atom in nine of ten, but about one magnetic run in fifty ended in another state."}, "notes": ["A learned potential took the relaxation's first steps, and DFT finished it. No distortion of lower symmetry was looked for, except any that an order of spins or orbitals brings, so the crystal may be unstable against one.", "The values with spin–orbit coupling rest on a further run, with no atom moved and the spins started along c. All the others leave it out. In our tests on ThN and ThTe, the coupling raised the formation energy by 0.01 eV per atom in our DFT code, but by 0.06 and 0.03 in VASP.", "The hull is built from a list of measured and predicted phases of these elements, in the same method. Most of those were relaxed by a learned potential and then loosely by DFT, which in a few left the potential's cell as it was.", "In our tests the cohesive energies of 22 transition metals missed by 0.4 eV per atom on average, and a compound carries its elements' errors in proportion.", "In our tests the cohesive energies of Th to Cm missed by up to 1 eV per atom.", "The states at the Fermi level are averaged over about 0.1 eV.", "Our list of phases has no other structure of this formula, so none was compared.", "Thorium has no stable isotope, so this crystal is radioactive.", "r²SCAN can give a metal moments that are too large, or that the real one lacks, and can choose the wrong order."], "caution": "Some of these results are doubtful; see the notes after them.", "values": {"formation_energy_eV_per_atom": -0.708, "energy_above_hull_meV_per_atom": 0, "cohesive_energy_eV_per_atom": 6.08, "band_gap_eV": 0.0, "states_at_fermi_level_per_eV_per_atom": 0.55, "unenhanced_sommerfeld_coefficient_mJ_per_K2_per_mol_of_atoms": 1.28, "density_g_per_cm3": 7.35, "volume_Å3_per_atom": 15.14, "magnetic_order": "antiferromagnetic", "kind_of_order_is_decided_in_this_method": false, "net_moment_μB_per_formula_unit": 0.0, "formation_energy_with_spin_orbit_eV_per_atom": -0.708, "band_gap_with_spin_orbit_eV": 0.0, "states_at_fermi_level_with_spin_orbit_per_eV_per_atom": 0.54, "dimensions_of_bonding": 3, "is_polar": false, "nearest_neighbours_Å": {"V–C": 2.04, "Si–Si": 2.41, "Th–C": 2.72}, "neighbours": {"Th": "2 C at 2.72 Å (180° apart), 8 Si at 3.13 Å and 8 V at 3.40 Å", "V": "2 C at 2.04 Å (180° apart), 4 Si at 2.54 Å, 4 V at 2.89 Å and 4 Th at 3.40 Å", "Si": "1 Si at 2.41 Å, 4 V at 2.54 Å and 4 Th at 3.13 Å [1 more Si at 3.03 Å]", "C": "4 V at 2.04 Å and 2 Th at 2.72 Å [CV₄Th₂ octahedron]"}, "lowest_mixture_of_other_formulas": [{"formula": "V6C5", "space_group": "P3_112", "share_of_atoms": 0.333, "formation_energy_eV_per_atom": -0.662, "structure_is_from": "the Materials Project"}, {"formula": "Th3Si5", "space_group": "P-62c", "share_of_atoms": 0.303, "formation_energy_eV_per_atom": -0.672, "structure_is_from": "our own calculations"}, {"formula": "V10Si6C", "space_group": "P-31m", "share_of_atoms": 0.258, "formation_energy_eV_per_atom": -0.683, "structure_is_by_analogy": true}, {"formula": "ThSi", "space_group": "Pnma", "share_of_atoms": 0.106, "formation_energy_eV_per_atom": -0.718, "structure_is_from": "the Materials Project"}], "energy_above_that_mixture_meV_per_atom": -32}, "structure": {"cell": {"a": 4.088, "c": 5.436}, "sites": [["Th", "1a", 0, 0, 0], ["V", "2e", 0, 0.5, 0.5], ["Si", "2h", 0.5, 0.5, 0.2213], ["C", "1b", 0, 0, 0.5]], "relaxed_in": "r²SCAN", "before_relaxation": {"source": "a calculated one from the Alexandria database", "space_group": "P4/mmm", "cell": {"a": 4.1, "c": 5.409}, "sites": [["Th", "1a", 0, 0, 0], ["V", "2e", 0, 0.5, 0.5], ["Si", "2h", 0.5, 0.5, 0.2248], ["C", "1b", 0, 0, 0.5]]}}, "notes_on_the_results": {"notes": ["The formation energy is relative to fcc Th, bcc V, diamond Si and graphite.", "The relaxed crystal is itself among the listed phases, one from Alexandria.", "The magnetic order is undecided, since the lowest states are too close to rank with confidence."]}, "run_times": {"relaxation_and_ground_state": ["The learned potential PET-OMat, first guess at the structure, which DFT may not use (6 atoms): 9 s on 4 vCPUs (AMD EPYC).", "Our DFT code, r²SCAN single point, 11 runs: from 10 s (6 atoms, 96 k-points, spin-polarised) to 50 s (12 atoms, 256 k-points, spin-polarised, light settings) on 4 vCPUs (Intel Xeon), summing to 4.0 min.", "Our DFT code, r²SCAN single point, 6 runs (spin-polarised): from 11 s (12 atoms, 245 k-points, light settings) to 24 s (24 atoms, 128 k-points, light settings) on 16 vCPUs (Intel Xeon), summing to 2.0 min.", "Our DFT code, r²SCAN relaxation, 4 runs (spin-polarised): from 12 s (12 atoms, 200 k-points, 2 steps) to 69 s (12 atoms, 576 k-points, 4 steps) on 16 vCPUs, summing to 2.0 min.", "Our DFT code, r²SCAN relaxation (6 atoms, 400 k-points, 6 steps): 16 s on 4 vCPUs (Intel Xeon).", "Our DFT code, r²SCAN single point (24 atoms, 5×5×5 k-mesh, spin-polarised, light settings): 24 s on 16 vCPUs (Intel Xeon).", "Our DFT code, r²SCAN single point with band energies (12 atoms, 576 k-points, bands at 126 k-points, spin-polarised): 41 s on 16 vCPUs (Intel Xeon).", "Our DFT code, r²SCAN single point with density of states (12 atoms, 147 k-points, 1,176-point k-mesh for the density of states, spin-polarised): 11 s on 16 vCPUs (Intel Xeon).", "Our DFT code, r²SCAN+SOC single point with density of states (12 atoms, 147 k-points, 1,176-point k-mesh for the density of states): 38 s on 16 vCPUs (Intel Xeon).", "Together these used 1.9 vCPU-hours."]}}